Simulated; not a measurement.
{"formula": "V3MnRu4", "space_group": "Pmmm", "property": "altermagnetism and spin splitting", "method": {"name": "r²SCAN", "program": "dft", "known_error": "Its classing of a given order agreed with a second analysis for all 137 antiferromagnets in our tests, so it is as sure as the calculated order and structure."}, "notes": ["The remaining notes are on the crystal's structure and ground state.", "r²SCAN can give a metal moments that are too large, or that the real one lacks, and can choose the wrong order."], "values": {"is_altermagnet": false, "largest_spin_moment_within_a_sphere_μB": 3.75}, "structure": {"cell": {"a": 2.987, "b": 4.26, "c": 8.445}, "sites": [["V", "1a", 0, 0, 0], ["V", "2r", 0, 0.5, 0.2591], ["Mn", "1c", 0, 0, 0.5], ["Ru", "1f", 0.5, 0.5, 0], ["Ru", "1h", 0.5, 0.5, 0.5], ["Ru", "2s", 0.5, 0, 0.2373]], "relaxed_in": "r²SCAN", "starting_structure": "a calculated one from the Alexandria database"}, "ground_state": {"method": "r²SCAN", "program": "dft", "energy_above_hull_meV_per_atom": 26, "magnetic_order": "antiferromagnetic"}, "notes_on_the_results": {"notes": ["In the calculated order, spins are opposed in all of the Mn–Mn pairs at 2.99 Å and in all at 4.26 Å. The real crystal's pattern can be another.", "It isn't an altermagnet, since a translation takes one spin's atoms to the other's, which makes the two spins' bands the same at every k-point. None of the orders that were searched is one.", "The remaining notes are on the crystal's structure and ground state.", "The crystal lies 26 meV per atom above another structure of this formula, one built by analogy with a form of V₃Ru₄Si, in space group R-3m."]}}